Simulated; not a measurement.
{"formula": "PbBAsO5", "space_group": "P3_1", "property": "orbital make-up of the electronic states", "method": {"name": "r²SCAN, with Löwdin's projections of the states", "program": "our DFT code", "known_error": "In our tests on 61 crystals, our DFT code and VASP agreed within 0.05 eV on a centre and 1 point on a share nine times in ten, but another choice of orbitals often changes a share by 10 to 60% of itself, and typically moves a centre by 0.1 eV, or by 0.3 for an early metal's d and 0.7 for a metal's p."}, "notes": ["Our DFT code projects the states on free atoms' orbitals, made orthogonal by Löwdin's method, and our own script averages over energy, so counts and shares are approximate.", "A shell's centre is the mean energy of the middle 80% of its filled states, over all its element's atoms, and its marks are the means around their 10% and 90% points. Its count includes its share of the bonds, so a formally empty shell has one too.", "What a shell has below the lowest energy that is counted, as in the 2s bands of N, O and F, is left out, so its count can be short.", "Energies are from the valence-band top, and states are counted down to −12 eV, or −17 for Pb 6s and As 4s. A shell may have gaps between its marks, so its centre is a mean and needn't be a level. Weight in a distant band can pull a mark far out, and the centre too.", "The shares of the highest filled and the lowest empty state are means over any states that are degenerate with them. Those within 0.3 eV can differ, since a flatter band nearby can outweigh that state.", "The rest of the states lies in shells that aren't named, such as most elements' outer s, or in no orbital, as between the atoms.", "These states are calculated without spin–orbit coupling, which would split Pb 6p.", "The remaining notes are on the crystal's structure and ground state.", "The gap in r²SCAN is typically 20 to 30% too narrow, by our tests.", "With spin–orbit coupling a gap in r²SCAN is usually too narrow, so it needn't be nearer the real one than the gap without."], "values": {"filled_shells": {"Pb 6s": {"electrons_per_atom": 1.9, "centre_eV": -4.81, "lower_mark_eV": -7.2, "upper_mark_eV": -0.4}, "Pb 6p": {"electrons_per_atom": 0.8, "centre_eV": -3.31, "lower_mark_eV": -5.7, "upper_mark_eV": -1.6}, "B 2p": {"electrons_per_atom": 1.1, "centre_eV": -6.05, "lower_mark_eV": -8.4, "upper_mark_eV": -2.9}, "As 4s": {"electrons_per_atom": 0.6, "centre_eV": -9.0, "lower_mark_eV": -10.0, "upper_mark_eV": -5.6}, "As 4p": {"electrons_per_atom": 1.2, "centre_eV": -5.09, "lower_mark_eV": -7.7, "upper_mark_eV": -2.4}, "O 2p": {"electrons_per_atom": 4.9, "centre_eV": -3.02, "lower_mark_eV": -7.3, "upper_mark_eV": -0.8}}, "shares_within_0.3_eV_of_the_valence_band_top_percent": {"O 2p": 81, "Pb 6s": 16, "Pb 6p": 1, "B 2p": 1, "the rest": 2}, "shares_within_0.3_eV_of_the_conduction_band_bottom_percent": {"Pb 6p": 49, "O 2p": 15, "As 4s": 14, "B 2p": 2, "As 4p": 1, "Pb 6s": 1, "the rest": 17}, "shares_of_the_highest_filled_state_percent": {"O 2p": 83, "Pb 6s": 14, "B 2p": 1, "the rest": 2}, "shares_of_the_lowest_empty_state_percent": {"Pb 6p": 52, "As 4s": 13, "O 2p": 13, "B 2p": 2, "As 4p": 1, "the rest": 19}}, "structure": {"cell": {"a": 7.157, "c": 6.932}, "sites": [["Pb", "3a", 0.0029, 0.3994, 0], ["B", "3a", 0.1064, 0.0932, 0.3545], ["As", "3a", 0.0042, 0.4066, 0.4994], ["O", "3a", 0.0533, 0.0079, 0.548], ["O", "3a", 0.1321, 0.3174, 0.3435], ["O", "3a", 0.1634, 0.5879, 0.6609], ["O", "3a", 0.337, 0.1538, 0.3082], ["O", "3a", 0.5326, 0.3954, 0.6831]], "relaxed_in": "r²SCAN", "starting_structure": "a calculated one from the Materials Project"}, "ground_state": {"method": "r²SCAN", "program": "our DFT code", "energy_above_hull_meV_per_atom": 3, "magnetic_order": "none"}, "run_times": {"this_property": ["Our DFT code, r²SCAN single point with density of states (24 atoms, 4×4×4 k-mesh, 648-point k-mesh for the density of states): 50 s on 16 vCPUs (AMD EPYC)."]}}